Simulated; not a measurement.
{"formula": "MgZr2Ni2", "space_group": "P4/mbm", "property": "optical response and colour of a metal", "method": {"name": "r²SCAN", "program": "dft", "known_error": "In our tests on 21 metals, its reflectance near 633 nm missed the measured one by 4 percentage points in the median, but by 19 to 28 in copper, TiN and AuAl₂, and in an earlier test by 38 in VN."}, "notes": ["The spectrum is that of independent particles, without local fields or spin–orbit coupling. The free electrons' damping isn't calculated, but taken as 0.1 eV. The transitions between bands are smeared by 0.1 eV, and their lifetimes, which would smooth peaks and dips, are left out.", "A reflectance is a flat surface's at normal incidence, and the colour is that of its mirror reflection in daylight. They and ε are means over polarisations. The film is free-standing and has that mean ε, and the sunlight is AM1.5G. The sphere is far smaller than the wavelength, and a value for a range is a mean over photon energy. The dip is the lowest clear local minimum from 390 to 750 nm, and its place is only rough.", "The lowest plasmon is taken as the first energy at which ε₁ rises through zero with an ε₂ under 2, or under 5 if that zero is sharp. The strongest peak of energy loss can lie far higher. Over 8 eV ε₁ often grazes zero, so the plasmon can be many eV wide, and another zero could have counted. Its energy hasn't been tested against measurement."], "values": {"unscreened_plasma_energy_of_free_electrons_eV": 3.24, "least_unscreened_plasma_energy_over_polarisations_eV": 2.86, "polarisation_of_plasmon_and_onset": "along c", "lowest_plasmon_eV": 14.97, "interband_onset_eV": null, "reflectance_percent": {"450 nm": 55, "550 nm": 51, "633 nm": 57, "650 nm": 57}, "permittivity_at_633_nm": {"ε1": -0.92, "ε2": 21}, "dip_in_reflectance": {"wavelength_nm": 510, "reflectance_percent": 50}, "interband_ε2": {"0.5 eV": 84, "0.75 eV": 59, "1 eV": 35, "1.25 eV": 33, "1.5 eV": 23, "2 eV": 20, "3 eV": 17, "5 eV": 7.0}, "plasmonic_quality_−ε1/ε2_at_633_nm": 0.04, "colour_CIELAB": {"L*": 77, "a*": 5, "b*": -2, "C*": 5}, "sunlight_absorbed_by_an_opaque_piece_percent": 41, "daylight_through_a_10_nm_film_percent": 24, "width_of_hyperbolic_range_eV": 0.0, "absorption_of_a_small_sphere_in_water_um2_per_um3": {"400 to 700 nm": 14, "700 to 1350 nm": 5.3}, "mean_interband_ε2_from_800_to_2500_nm": 44}, "structure": {"cell": {"a": 7.287, "c": 3.218}, "sites": [["Mg", "2a", 0, 0, 0], ["Zr", "4h", 0.1669, 0.6669, 0.5], ["Ni", "4g", 0.3744, 0.8744, 0]], "relaxed_in": "r²SCAN", "starting_structure": "a calculated one from the Open Quantum Materials Database"}, "ground_state": {"method": "r²SCAN", "program": "dft", "energy_above_hull_meV_per_atom": 0, "magnetic_order": "none"}, "notes_on_the_results": {"notes": ["The free electrons' plasma energy is 3.24 eV (2.9 across c and 3.9 along c). The plasmon is given for light polarised along c, where the crystal conducts best. That polarisation's ε₁ first rises through zero at 1.06 eV, but with an ε₂ of 39 that is too damped to count as a plasmon. The lowest zero that is sharp, or has little loss, is the plasmon at 14.97 eV.", "For light polarised along c, the ε₂ of the transitions between bands is already over 1 at 0.3 eV, the lowest energy that is looked at, so no onset is given. A clear window, in which it stays under 1 just above the plasmon, is looked for only where the plasmon lies under 5 eV.", "At 633 nm, by axis, ε is 1.8 + 25i across c and −6.3 + 15i along c. Depending on the polarisation, it reflects 56% across c and 59% along c, a contrast of 3 points.", "The absorption of a small sphere of it in water has no strong, clear peak between 0.5 and 5 eV, but rises to 69 μm² per μm³ by 5 eV. The sphere's plasmon needs ε₁ near −3.5 and a small ε₂.", "From 2.16 eV to 3.00 eV, ε₁ is negative for one polarisation and positive for another, and that is the widest of several such stretches. But to count as hyperbolic it has to be larger in size than ε₂ in both, and no such range is 0.05 eV wide. Within that stretch it comes nearest at 2.81 eV, where ε is −4.0 + 16i across c and 5.8 + 23i along c."]}, "run_times": {"this_property": ["r²SCAN single point with independent-particle optics (10 atoms, 350 k-points, 175-point k-mesh for the optics, 164 bands, k·p interpolation between the k-points): 99 s on 4 vCPUs (AMD EPYC)."]}}